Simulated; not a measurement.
{"formula": "Rb3Ba2UO6", "space_group": "C2/m", "property": "orbital make-up of the electronic states", "method": {"name": "r²SCAN+U (U = 1 eV on uranium), with Löwdin's projections of the states", "program": "dft", "known_error": "We haven't tested it with a U on an f shell, and without a U another choice of orbitals often changes a share by 10 to 60% of itself, and typically moves a centre by 0.1 eV, or by 0.3 for an early metal's d and 0.7 for a metal's p."}, "notes": ["The DFT code projects the states on free atoms' orbitals, made orthogonal by Löwdin's method, and our own script averages over energy, so counts and shares are approximate.", "A shell's centre is the mean energy of the middle 80% of its filled states, over all its element's atoms, and its marks are the means around their 10% and 90% points. Its count includes its share of the bonds, so a formally empty shell has one too.", "What a shell has below the lowest energy that is counted, as in the 2s bands of N, O and F, is left out, so its count can be short.", "Energies are from the valence-band top, and states are counted down to −12 eV, or −17 for Rb 4p and Ba 5p. A shell may have gaps between its marks, so its centre is a mean and needn't be a level. Weight in a distant band can pull a mark far out, and the centre too.", "The U lowers the filled states of the shell that it acts on and raises the empty ones, so these figures depend on its size.", "In reality the 5f states of U are much changed by spin–orbit coupling and by correlation, which are left out, so their figures are only a rough guide.", "The shares of the highest filled and the lowest empty state are means over any states that are degenerate with them. Those within 0.3 eV can differ, since a flatter band nearby can outweigh that state.", "The rest of the states lies in shells that aren't named, such as most elements' outer s, or in no orbital, as between the atoms. At the lowest empty state it is so large that the named shells are a poor description. Most metals' empty p shells aren't projected on, so their neighbours' counts and shares take in part of that weight.", "The empty d shell of Ba is projected on for the shares, and not for the counts.", "The d shells of Ba and U are wide enough to take in part of the neighbours' states, so their weight in the filled states can be too high.", "These states are calculated without spin–orbit coupling, which would split Ba 5p and Rb 4p.", "The remaining notes are on the crystal's structure and ground state.", "The ground state's moments on uranium are the spins alone, without the orbital moments that spin–orbit coupling brings. The real moments on uranium, and their order, may be quite different, or they may vanish.", "In our tests on UO₂, CeO₂ and CeF₃, the gap in r²SCAN+U was about 1 to 3 eV too narrow (against the measured gaps in Chen and Kaltsoyannis, J. Phys. Chem. C 126, 11426, 2022; Lukens et al., Chemical Science, 2023; and Itoh et al., Journal of Luminescence, 2009).", "With spin–orbit coupling a gap in r²SCAN+U is usually too narrow, so it needn't be nearer the real one than the gap without.", "r²SCAN+U can choose the wrong magnetic order, or give one to a crystal that really has none."], "caution": "The crystal's structure or ground state is in some doubt; see the notes after the results.", "structure": {"cell": {"a": 6.618, "b": 11.459, "c": 6.842, "beta": 108.88}, "sites": [["Rb", "2a", 0, 0, 0], ["Rb", "4g", 0, 0.3361, 0], ["Ba", "4h", 0, 0.1668, 0.5], ["U", "2d", 0, 0.5, 0.5], ["O", "4i", 0.2861, 0, 0.6866], ["O", "8j", 0.2003, 0.362, 0.6869]], "relaxed_in": "r²SCAN+U (U = 1 eV on uranium)", "starting_structure": "a calculated one from the Alexandria database"}, "values": {"filled_shells": {"Rb 4p": {"electrons_per_atom": 5.9, "centre_eV": -11.58, "lower_mark_eV": -12.1, "upper_mark_eV": -11.3}, "Ba 5p": {"electrons_per_atom": 5.9, "centre_eV": -12.06, "lower_mark_eV": -12.5, "upper_mark_eV": -11.0}, "U 6d": {"electrons_per_atom": 1.7, "centre_eV": -3.34, "lower_mark_eV": -3.7, "upper_mark_eV": -2.8}, "U 5f": {"electrons_per_atom": 2.6, "centre_eV": -1.41, "lower_mark_eV": -2.7, "upper_mark_eV": 0.0}, "O 2p": {"electrons_per_atom": 5.0, "centre_eV": -2.46, "lower_mark_eV": -3.5, "upper_mark_eV": -1.6}}, "shares_within_0.3_eV_of_the_valence_band_top_percent": {"U 5f": 99, "Ba 5d": 1}, "shares_within_0.3_eV_of_the_conduction_band_bottom_percent": {"U 5f": 31, "Ba 5d": 25, "O 2p": 4, "U 6d": 1, "the rest": 39}, "shares_of_the_highest_filled_state_percent": {"U 5f": 99}, "shares_of_the_lowest_empty_state_percent": {"Ba 5d": 14, "O 2p": 8, "U 6d": 1, "the rest": 76}, "other_spins_edge_below_the_valence_band_top_eV": 1.34, "other_spins_edge_above_the_conduction_band_bottom_eV": 0.01, "top_and_bottom_have_opposite_spins": false}, "ground_state": {"method": "r²SCAN+U", "program": "dft", "energy_above_hull_meV_per_atom": 0, "magnetic_order": "ferromagnetic", "kind_of_order_is_decided_in_this_method": false}, "notes_on_the_results": {"notes": ["The highest energy at which Rb 4p holds most of the states is −11.22 eV, and the next band begins 7.45 eV above that. The highest energy at which Ba 5p holds most of the states is −11.77 eV, with no empty range between that and the next filled states.", "The remaining notes are on the crystal's structure and ground state.", "The magnetic order is undecided, since the lowest states are too close to rank with confidence.", "The electrons with a U may settle in several states, and this is the lowest that a search found in this cell."]}, "run_times": {"this_property": ["r²SCAN+U single point with density of states, 2 runs (12 atoms, 100 k-points, 900-point k-mesh for the density of states, spin-polarised): 1.8 to 2.0 min each on 16 vCPUs (Intel Xeon).", "Of these, the runs added for the analysis of the shells (methods run: r²SCAN+U) used 28 vCPU-minutes.", "Of these, the runs added for the analysis of the band edges (methods run: r²SCAN+U) used 31 vCPU-minutes.", "A calculation may also rest on runs that weren't added for it."]}}